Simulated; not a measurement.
{"formula": "MgGeTe2", "space_group": "R-3m", "property": "point defect", "of": {"defect": "As on Ge's site"}, "method": {"name": "HSE06 supercell at one k-point, with the atoms held where r²SCAN+rVV10 left them after a search in PBEsol, and corrected for its size", "program": "VASP 6.6.1, with our DFT code for the band gap and the permittivities, and pydefect 0.10.1 for the correction"}, "notes": ["Only the nearest neighbours are listed, so longer bonds may be left out."], "caution": "The crystal's structure or ground state is in some doubt; see the notes after the results.", "structure": {"cell": {"a": 4.226, "c": 20.531}, "sites": [["Mg", "3a", 0, 0, 0], ["Ge", "3b", 0, 0, 0.5], ["Te", "6c", 0, 0, 0.2508]], "relaxed_in": "r²SCAN+rVV10", "starting_structure": "a calculated one from the Alexandria database"}, "values": {"host_band_gap_eV": 0.63, "stable_charges": [1, -1], "transition_levels": [{"charges": "+1/-1", "above_valence_band_eV": 0.34, "below_conduction_band_eV": 0.29}]}, "ground_state": {"method": "r²SCAN+rVV10", "program": "our DFT code", "energy_above_hull_meV_per_atom": 80, "magnetic_order": "none"}, "notes_on_the_results": {"notes": ["Charges from +1 to −1 were calculated, in a supercell of 48 atoms whose images lie 11.1 Å apart. There, at one mean-value k-point, away from Γ, VASP relaxed eleven defect structures with PBEsol, and then, with r²SCAN+rVV10, the best at each charge that the defect held. A relaxation stops, often at its first step in the second functional, once it is predicted to gain under 4 meV more in the first or 8 meV in the second, and that gain is counted. One that runs out of steps may have up to 50 meV left. The size correction (after Kumagai and Oba) uses a static permittivity of 61 to over 200 by axis.", "VASP then ran HSE06 on two of the defect's structures and on the perfect cell, with the atoms held. Those are the states that were stable in r²SCAN or might become so, and the hybrid hasn't tested any other charge. The valence-band top is the perfect cell's highest level, moved by r²SCAN's step from its k-point to the true top, and the gap of 0.6 eV is HSE06's by our DFT code. These values leave out spin–orbit coupling, which narrows the ground state's gap by 0.07 eV.", "As the Fermi level rises through the gap, the defect's charge goes from +1 to −1. (+1/−1) lies 0.34 eV above the valence-band top and 0.29 eV below the conduction-band bottom. It takes more than one electron at once (negative U), and there the charge 0 lies 0.29 eV higher by a hydrogen-like estimate.", "Counting from the valence-band top, the study from r²SCAN+rVV10's energies, in the same gap, has (+1/−1) at 0.43 eV.", "At a charge of +1, it has 6 Te at 2.89 to 2.93 Å, where Ge had 6 Te at 2.99 Å. At a charge of −1, it has 1 Ge at 2.57 Å and 2 Te at 2.62 to 2.71 Å, where Ge had 6 Te at 2.99 Å (of which 4 Te are now 3.26 to 3.93 Å away), and lies 1.0 Å off the site, and one Ge atom has moved 0.9 Å towards the defect's site.", "At a charge of −1 the extra electrons spread widely from each of the search's usual starting structures that settled in PBEsol, whose conduction band lies too low. So four distorted starting structures were relaxed again at a k-point where that band lies 0.73 eV higher. The lowest structure that kept those electrons localised was relaxed in r²SCAN+rVV10 at the usual k-point, and kept them there too.", "The remaining notes are on the crystal's structure and ground state.", "In r²SCAN+rVV10, a gap as narrow as this crystal's is often half the real one, or less."], "on_the_method": {"known_error": "Twenty donors' levels were 0.13 eV from measured ones on average, but the eight deeper than 0.1 eV were 0.3 off and the worst 1.2."}}, "run_times": {"this_property": ["Our DFT code, r²SCAN single point, 2 runs (4 atoms): 5 s (108 k-points) and 5 s (392 k-points) on 4 vCPUs (AMD EPYC).", "Our DFT code, r²SCAN single point with band energies, 5 runs (4 atoms): from 5 s (242 k-points, bands at 19 k-points) to 9 s (242 k-points, bands at 150 k-points) on 4 vCPUs, summing to 33 s.", "Our DFT code, HSE06 single point with band energies (4 atoms, 196 k-points, bands at 7 k-points): 70 s on 16 vCPUs (Intel Xeon).", "Our DFT code, r²SCAN DFPT Γ-point phonons, permittivity and Born charges with their ground state (4 atoms, 196 k-points, 784-point k-mesh for the density and further k-points of its own for the field's response): 92 s on 4 vCPUs (Intel Xeon).", "Our DFT code, r²SCAN DFPT Γ-point phonons with their ground state (4 atoms, 500 k-points): 17 s on 16 vCPUs (Intel Xeon).", "pydefect, finite-size charge corrections, 14 runs: 2 to 3 s each on 4 vCPUs (AMD EPYC), summing to 33 s.", "Its runs, timed or not, include those on the perfect crystal, and the semilocal search for the defect's structures."]}}